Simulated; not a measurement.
{"formula": "Ca2LaNi", "space_group": "Amm2", "property": "relaxed structure and formation energy", "method": {"name": "r²SCAN", "program": "dft", "known_error": "On alloys and other crystals with few anions or none in our tests, it missed measured formation enthalpies by 0.05 eV per atom and volumes by 1.5% on average. Its competing phases and elements may have used any of our builds. Put on one zero, their energies agreed within 0.13 meV per atom in nine of ten, but about one magnetic run in fifty ended in another state."}, "notes": ["A learned potential took the relaxation's first steps, and DFT finished it. No distortion of lower symmetry was looked for, except any that an order of spins or orbitals brings, so the crystal may be unstable against one.", "The hull is built from a list of measured and predicted phases of these elements, in the same method. Most of those were relaxed by a learned potential and then loosely by DFT, which in a few left the potential's cell as it was.", "In our tests the cohesive energies of 22 transition metals missed by 0.4 eV per atom on average, and a compound carries its elements' errors in proportion.", "The states at the Fermi level are averaged over about 0.1 eV.", "A label such as Ca1 counts that element's sites, in the structure's order.", "The formation energy is relative to fcc Ca, double hcp La and ferromagnetic fcc Ni."], "values": {"formation_energy_eV_per_atom": -0.067, "energy_above_hull_meV_per_atom": 65, "cohesive_energy_eV_per_atom": 3.25, "band_gap_eV": 0.0, "states_at_fermi_level_per_eV_per_atom": 0.78, "unenhanced_sommerfeld_coefficient_mJ_per_K2_per_mol_of_atoms": 1.84, "density_g_per_cm3": 3.52, "volume_Å3_per_atom": 32.76, "magnetic_order": "none", "dimensions_of_bonding": 3, "is_polar": true, "nearest_neighbours_Å": {"La–Ni": 2.81, "Ca–Ni": 3.03}, "neighbours": {"Ca1": "2 Ni at 3.19 Å (72° apart), 2 La at 3.60 Å and 8 Ca (2 at 3.74, 4 at 3.98 and 2 at 4.14 Å)", "Ca2": "1 Ni at 3.03 Å, 6 Ca (2 at 3.74 and 4 at 3.98 Å) and 4 La at 3.87 Å", "La": "4 Ni at 2.81 Å, 6 Ca (2 at 3.60 and 4 at 3.87 Å) and 2 La at 3.74 Å", "Ni": "4 La at 2.81 Å and 3 Ca (1 at 3.03 and 2 at 3.19 Å)"}, "shortest_distances_of_other_pairs_Å": {"Ni–Ni": 3.74}, "lowest_mixture_of_other_formulas": [{"formula": "LaNi", "space_group": "Cmcm", "share_of_atoms": 0.5, "formation_energy_eV_per_atom": -0.264, "structure_is_from": "the Materials Project"}, {"formula": "Ca", "share_of_atoms": 0.5}], "energy_above_that_mixture_meV_per_atom": 65}, "structure": {"cell": {"a": 3.738, "b": 4.141, "c": 16.929}, "sites": [["Ca", "2a", 0, 0, 0], ["Ca", "2b", 0.5, 0, 0.3321], ["La", "2a", 0, 0, 0.674], ["Ni", "2b", 0.5, 0, 0.1531]], "relaxed_in": "r²SCAN", "before_relaxation": {"source": "a calculated one from the Alexandria database", "space_group": "Amm2", "cell": {"a": 3.797, "b": 4.144, "c": 16.689}, "sites": [["Ca", "2a", 0, 0, 0], ["Ca", "2b", 0.5, 0, 0.3338], ["La", "2a", 0, 0, 0.6777], ["Ni", "2b", 0.5, 0, 0.1522]]}}, "notes_on_the_results": {"notes": ["Another structure of this formula, one built by analogy with a form of LaMg₂Ni, in space group Cmcm, lies 12 meV per atom below the crystal. That structure has a formation energy of −0.079 eV per atom and 31.4 Å³ per atom, and is listed with 8 atoms in its primitive cell. On its own mesh of k-points, that structure's gap is zero in r²SCAN.", "No lower state came from starting with parallel or opposed spins."]}, "run_times": {"relaxation_and_ground_state": ["The learned potential PET-OMat, first guess at the structure, which DFT may not use (4 atoms): 9 s on 4 vCPUs (AMD EPYC).", "r²SCAN single point, 10 runs: from 10 s (4 atoms, 270 k-points, light settings) to 63 s (8 atoms, 160 k-points, spin-polarised, light settings) on 4 vCPUs (Intel Xeon), summing to 4.5 min.", "r²SCAN single point, 3 runs (8 atoms, spin-polarised, light settings): from 30 s (160 k-points) to 54 s (168 k-points) on 16 vCPUs, summing to 2.2 min.", "r²SCAN relaxation, 2 runs (4 atoms, 270 k-points): 15 s (4 steps) and 30 s (5 steps) on 4 vCPUs (Intel Xeon).", "r²SCAN relaxation (4 atoms, 1,536 k-points, 5 steps): 23 s on 16 vCPUs (AMD EPYC).", "r²SCAN single point with band energies (4 atoms, 360 k-points, bands at 286 k-points): 24 s on 4 vCPUs (Intel Xeon).", "Together these used 64 vCPU-minutes."]}}